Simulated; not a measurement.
{"property": "XPS core-level shifts at a defect", "host": "α-quartz SiO₂", "formula": "SiO2", "space_group": "P3_221", "defect": "P on a site of Si next to a vacancy of O", "symbol": "P_Si–v_O(+1)", "charge": 1, "series": ["Core-level shifts of P in α-quartz SiO₂", "Core-level shifts of the host's atoms around a guest on a site of Si next to a vacancy of O in α-quartz SiO₂"], "method": "Every value is calculated by DFT, and not measured, in the plane-wave PAW program VASP 6.6.1. The cell has 144 sites, on a lattice from r²SCAN in our DFT code, with one mean-value k-point, a cutoff of 410 eV and the PAW files O, P_GW and Si_GW. The start is the lowest state of this charge in an earlier search of many sites, shapes and spins, in r²SCAN and HSE06. Its relaxation is in the meta-GGA r²SCAN, as a closed shell. That state's bonds, charges and core levels are used to choose at most three atoms, within 5.5 Å of the defect. On that structure, r²SCAN, the screened hybrid HSE06 and the GGA PBEsol give each one's binding energy as the difference of two total energies (ΔSCF), without and with a whole core hole. Its electron leaves the cell, the valence electrons relax, and the atoms and the other core electrons are held. The hole has no spin, and there is no spin–orbit coupling. Such an energy holds a constant of the PAW file, so only its shift is given, from a reference in the same supercell. Our own code aligns each cell with the perfect one by its far atoms' core levels, and takes out the potential of a charged defect's images, as Kumagai and Oba's point charges (Phys. Rev. B 89, 195205) in the crystal's calculated static permittivity. Bader charges are from critic2, with the smooth valence density summed in the whole density's basins, so they can differ from all-electron ones. The warm-ups start from neutral atoms' density, which in a charged cell draws a harmless warning from VASP's mixer (BRMIX).", "definitions": "A positive shift is to a higher binding energy. It's that between two peaks of one sample, with one Fermi level, in the limit of few defects. A defect that moves the Fermi level also moves all the peaks together, which isn't counted. A charged defect's own potential is counted, with no screening by free carriers or by a nearby defect of the other sign. The initial-state part is from the Kohn–Sham core level in the ground state, and the screening part is the rest, which is negative where the electrons screen the hole better than at the reference. The final state is the one that an SCF with a closed shell reached, and there are no satellites, widths or intensities. Few atoms lie beside a dilute defect, so a shift doesn't show that its peak could be seen. A small v is a vacancy.", "lab_check": "This method missed its lab check, whose mark was a mean miss of 25%. On 36 shifts of a host's atom with one or two known bonds changed, r²SCAN's mean miss was 0.63 eV, or 56% of the measured shifts' mean size (59% in HSE06 and 52% in PBEsol). Of the 34 that were measured at 0.3 eV or more, it gave 33 the right sign and 1 almost no shift, but it gave the smaller shift of Si–H in silicon the wrong sign. All are lines of O, C, Si, Ge or As, so no metal's line was checked, and none was measured at a lone defect in a bulk crystal. They are of the same bond at a surface, at an interface or in a film, where its strain, screening and charge differ. Our shift was too large in 13 of the 14 where our defect was charged (mostly O–H), and too small in 15 of the 22 where it was neutral. On 6 shifts between two forms of a guest, mostly in heavily doped or implanted samples, r²SCAN's mean miss was 2.55 eV (89%), with every sign right. Most of that miss is from two shifts in SiO₂ between forms of opposite charge, which it made about 2.5 times too large.", "known_error": "In our tests in r²SCAN, a cell about twice as large moved 35 shifts at 16 charged defects by a mean 0.02 eV (1.5% of their mean size) and at most 0.08, and 12 shifts at 6 neutral ones by a mean 0.04 eV (6%) and at most 0.15, at a deep defect in silicon. A cutoff of 600 eV with harder PAW files for the light elements moved 20 shifts by a mean 0.01 eV (0.7%). Like atoms' core levels in the perfect cells differ by up to 0.04 eV, and mostly by under 0.01, so a shift of under 0.1 eV means little. Searching 61 defects again, with three times the random moves, found a lower state at 7 of their 183 stable charges (4%).", "notes": ["In our tests on a few gas molecules, the frozen core of this PAW file for P made P 2p shifts about 8% larger than all-electron ΔSCF's in PySCF.", "In our tests on a few gas molecules, the frozen core of this PAW file for Si made Si 2p shifts about 10% larger than all-electron ΔSCF's in PySCF with bonds to F or Cl, and about 20% with bonds to O."], "lines": [{"line": "P 2p", "atom": "P1", "which": "the defect's own P", "neighbours_in_r²SCAN": "3 O at 1.55 to 1.56 Å and 1 Si at 2.42 Å", "Bader_charge_in_r²SCAN_e": 2.43, "against": "the line of P_Si(+1) in the same crystal", "shift_eV": {"r²SCAN": -1.29, "HSE06": -1.25, "PBEsol": -1.16}, "agreement_between_methods": "The three methods agree on the sign. They span 0.13 eV, or 11% of their mean size.", "parts_in_r²SCAN_eV": {"initial_state": -0.83, "screening": -0.46}, "alignment_and_images_included_in_r²SCAN_eV": -0.03, "reference_sites_in_r²SCAN": [{"neighbours": "4 O at 1.53 Å", "Bader_charge_e": 3.82}]}, {"line": "O 1s", "atom": "O4", "which": "the O whose bonds the defect changes most, or one of several such, which is on or near a site of its own, 1.6 Å from the nearest part of the defect", "neighbours_in_r²SCAN": "1 P at 1.56 Å and 1 Si at 1.69 Å", "Bader_charge_in_r²SCAN_e": -1.57, "against": "the line of O in the perfect crystal", "shift_eV": {"r²SCAN": 1.96, "HSE06": 1.99, "PBEsol": 1.9}, "agreement_between_methods": "The three methods agree on the sign. They span 0.09 eV, or 5% of their mean size.", "parts_in_r²SCAN_eV": {"initial_state": 2.27, "screening": -0.31}, "alignment_and_images_included_in_r²SCAN_eV": 0.69, "reference_sites_in_r²SCAN": [{"neighbours": "2 Si at 1.61 to 1.62 Å", "Bader_charge_e": -1.62}]}, {"line": "Si 2p", "atom": "Si2", "which": "the Si whose bonds the defect changes most, or one of several such, which is on or near a site of its own, 1.2 Å from the nearest part of the defect", "neighbours_in_r²SCAN": "3 O at 1.59 to 1.61 Å and 1 P at 2.42 Å", "Bader_charge_in_r²SCAN_e": 3.04, "against": "the line of Si in the perfect crystal", "shift_eV": {"r²SCAN": 1.1, "HSE06": 1.19, "PBEsol": 1.1}, "agreement_between_methods": "The three methods agree on the sign. They span 0.09 eV, or 8% of their mean size.", "parts_in_r²SCAN_eV": {"initial_state": 1.56, "screening": -0.46}, "alignment_and_images_included_in_r²SCAN_eV": 0.69, "reference_sites_in_r²SCAN": [{"neighbours": "4 O at 1.61 to 1.62 Å", "Bader_charge_e": 3.23}]}], "structure_in_r²SCAN": {"shape": "One P lies on a 4-fold site of Si, with 3 O at 1.55 to 1.56 Å and 1 Si at 2.42 Å. A 2-fold site of O is empty, 1.40 Å from the P.", "largest_force_eV_per_Å": 0.02, "triplet_above_the_closed_shell_at_this_structure_and_k_point_eV": 6.3, "nearest_and_most_shifted_atoms": {"columns": "atom, x, y and z (Å from the defect's middle), Bader charge (e), and initial-state shift (eV; O 1s, P 2p and Si 2p) from its own site in the perfect crystal, or for one of the defect's own atoms from its reference", "rows": ["P1 0.211 -0.627 0.221 +2.43 -0.83", "Si2 -0.880 0.995 -1.205 +3.04 +1.56", "O3 0.414 -1.812 -0.763 -1.58 +2.20", "O4 1.546 -0.360 0.979 -1.57 +2.27", "O5 -0.768 -1.139 1.322 -1.56 +2.22", "O6 -1.651 2.018 -0.264 -1.61 +1.21", "O7 0.022 1.739 -2.309 -1.61 +1.30", "O8 -1.895 -0.038 -1.899 -1.60 +1.22", "Si9 -2.205 -0.973 2.145 +3.23 +1.24", "Si10 2.613 -0.902 2.177 +3.23 +1.37", "Si11 1.345 -3.029 -1.415 +3.23 +1.25", "O12 -0.175 1.861 2.851 -1.61 +0.73", "Si13 -2.052 3.393 0.520 +3.24 +0.82", "O14 -3.230 -0.461 1.031 -1.61 +0.82", "O15 2.804 0.117 -1.997 -1.62 +0.77", "O16 2.818 2.415 -0.734 -1.62 +0.69"]}, "references": {"P_Si(+1)": "One P lies on a 4-fold site of Si, with 4 O at 1.53 Å."}, "primitive_cell_Å": ["4.9192 0.0000 0.0000", "-2.4596 4.2602 0.0000", "0.0000 0.0000 5.4160"], "supercell_matrix": [[-2, 1, 0], [-2, -3, 0], [2, 1, 2]], "nearest_image_Å": 13}, "run_times": ["r²SCAN relaxation in VASP, with core levels and a triplet's single point (143 atoms): 1,575 s on 16 vCPUs (AMD EPYC).", "r²SCAN relaxation of the perfect cell in VASP, with core levels and Bader charges (144 atoms): 271 s on 16 vCPUs (Intel Xeon).", "r²SCAN relaxation in VASP, with core levels, a triplet's single point and Bader charges (144 atoms): 1,030 s on 16 vCPUs (AMD EPYC).", "r²SCAN single point in VASP, and its Bader charges in critic2, 3 runs (143 to 144 atoms): 181 to 196 s each on 16 vCPUs (AMD EPYC, Intel Xeon).", "r²SCAN single points without a core hole and with each, in VASP, from a semilocal warm-up, 4 runs (143 to 144 atoms): 248 to 883 s each on 16 vCPUs (AMD EPYC, Intel Xeon).", "HSE06 single point without a core hole, in VASP, from a semilocal warm-up, 3 runs (143 to 144 atoms): 470 to 893 s each on 16 vCPUs (AMD EPYC).", "HSE06 single point with a core hole, in VASP, from a semilocal warm-up, 6 runs (143 to 144 atoms): 617 to 1,044 s each on 16 vCPUs (AMD EPYC).", "PBEsol single points without a core hole and with each, in VASP, from a semilocal warm-up, 4 runs (143 to 144 atoms): 152 to 246 s each on 16 vCPUs (AMD EPYC, Intel Xeon).", "PBEsol single point without a core hole, in VASP, from a semilocal warm-up (144 atoms): 74 s on 16 vCPUs (Intel Xeon)."]}